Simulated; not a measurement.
{"formula": "SrCaCdP2", "space_group": "Cmc2_1", "property": "phonon spectrum", "method": {"name": "harmonic phonons by finite displacements in r²SCAN+rVV10", "program": "The DFT code for the forces and phonopy 4.13 for the interpolation, with our own scripts for the force constants and sums", "known_error": "In our tests of r²SCAN on insulators without moments, the highest optical frequency at Γ, without any longitudinal shift, was typically 1.3% from the measured one (91 crystals) and the entropy at 298 K 1.2% (62), with nine in ten within about 6 and 4%, but one soft polar mode was 30% too low."}, "notes": ["The force constants are from frozen waves at 6 distinct wavevectors, on a superlattice that is at least 8 Å across.", "The LO–TO splitting is from Born charges and ε∞ found by perturbation theory with r²SCAN.", "The optical frequencies at Γ are without the shift of the longitudinal modes.", "On a superlattice under 10 Å across the displacements may be off by 5% or more, since it has few of the long waves on which they rest.", "The sums over the modes are given whether or not the crystal survives to each temperature, and leave out anharmonicity and thermal expansion.", "An instability between the calculated wavevectors could be missed, as could a weak one to a uniform strain.", "The Debye temperature is that of a Debye spectrum with the same mean frequency, and can lie far from the usual one, which rests on the sound waves.", "The dispersion's lines are in the reciprocal axes of the conventional cell, and run from Γ up to the wave that doubles the primitive cell. A point with * is interpolated, which is least sure for the lowest branches, and can make a real mode imaginary. At ζ = 0 the longitudinal modes have their shift for that direction. On a superlattice under 10 Å across, a low mode with * can be off by half or more, as one was in our test of HfVGe.", "Wavevectors q are in the reciprocal axes of the conventional cell. After ≡ comes the shortest equivalent one.", "The remaining notes are on the crystal's structure and ground state.", "The gap in r²SCAN+rVV10 is typically 20 to 30% too narrow, by our tests."], "values": {"has_imaginary_modes": false, "highest_frequency_cm-1": 327, "optical_frequencies_at_gamma_cm-1": [74, 83, 85, 89, 101, 102, 103, 121, 131, 137, 144, 156, 161, 170, 194, 196, 205, 226, 234, 241, 247, 255, 268, 280, 281, 286, 290], "highest_longitudinal_frequency_at_gamma_cm-1": 327, "frequencies_at_zone_boundary_cm-1": {"q = (1, 0, 1/2) ≡ (0, 1, 1/2)": [42, 42, 72, 72, 83, 83, 98, 98, 100, 100, 130, 130, 149, 149, 158, 158, 182, 182, 205, 205, 223, 223, 245, 245, 277, 277, 280, 280, 300, 300], "q = (1, 0, 0) ≡ (0, 1, 0)": [44, 60, 61, 63, 79, 82, 87, 96, 97, 111, 115, 126, 139, 146, 147, 163, 169, 200, 200, 205, 231, 234, 249, 257, 261, 280, 282, 282, 300, 302], "q = (0, 0, 1/2)": [49, 49, 65, 65, 68, 68, 93, 93, 106, 106, 129, 129, 148, 148, 160, 160, 185, 185, 207, 207, 223, 223, 246, 246, 274, 274, 280, 280, 297, 297], "q = (1/2, 1/2, 1/2)": [61, 61, 75, 75, 91, 91, 96, 96, 114, 114, 129, 129, 169, 169, 180, 180, 192, 192, 215, 215, 218, 218, 256, 256, 264, 264, 271, 271, 311, 311], "q = (1/2, 1/2, 0)": [76, 76, 80, 86, 88, 93, 96, 96, 106, 119, 128, 136, 143, 164, 169, 170, 192, 201, 206, 213, 219, 220, 247, 255, 257, 269, 276, 282, 311, 316]}, "dispersion_cm-1": {"(ζ, 0, 0)": {"ζ = 0": [0, 0, 0, 74, 83, 85, 89, 101, 103, 104, 121, 131, 138, 144, 156, 161, 170, 194, 196, 205, 226, 241, 247, 255, 261, 268, 281, 286, 290, 327], "ζ = 1/2*": [75, 78, 83, 84, 87, 90, 96, 96, 107, 119, 132, 133, 142, 164, 169, 170, 192, 201, 206, 213, 219, 220, 247, 255, 257, 268, 276, 282, 311, 316], "ζ = 1": [44, 60, 61, 63, 79, 82, 87, 96, 97, 111, 115, 126, 139, 146, 147, 163, 169, 200, 200, 205, 231, 234, 249, 257, 261, 280, 282, 282, 300, 302]}, "(0, ζ, 0)": {"ζ = 0": [0, 0, 0, 74, 83, 85, 89, 101, 102, 103, 121, 132, 137, 144, 156, 168, 170, 194, 205, 205, 226, 234, 247, 255, 264, 280, 281, 286, 290, 307], "ζ = 1/2*": [27, 33, 47, 70, 82, 82, 90, 96, 97, 109, 119, 135, 138, 146, 147, 165, 169, 194, 204, 205, 228, 234, 248, 256, 262, 280, 281, 283, 295, 305], "ζ = 1": [44, 60, 61, 63, 79, 82, 87, 96, 97, 111, 115, 126, 139, 146, 147, 163, 169, 200, 200, 205, 231, 234, 249, 257, 261, 280, 282, 282, 300, 302]}, "(0, 0, ζ)": {"ζ = 0": [0, 0, 0, 80, 83, 86, 89, 101, 102, 103, 124, 131, 137, 144, 158, 161, 170, 196, 205, 213, 233, 234, 241, 247, 268, 280, 281, 286, 290, 298], "ζ = 1/4*": [32, 37, 39, 75, 80, 82, 83, 98, 104, 104, 127, 129, 140, 142, 161, 166, 170, 193, 209, 212, 225, 232, 239, 249, 269, 280, 281, 281, 293, 298], "ζ = 1/2": [49, 49, 65, 65, 68, 68, 93, 93, 106, 106, 129, 129, 148, 148, 160, 160, 185, 185, 207, 207, 223, 223, 246, 246, 274, 274, 280, 280, 297, 297]}}, "density_of_states": {"bin_width_cm-1": 20, "percent_of_modes": [0, 1, 3, 9, 13, 7, 7, 6, 8, 5, 7, 6, 8, 8, 6, 4, 0]}, "mean_frequency_cm-1": 173, "mean_frequency_by_element_cm-1": {"Sr": 107, "Ca": 187, "Cd": 106, "P": 231}, "debye_temperature_of_the_mean_frequency_K": 331, "widest_gap_cm-1": 0, "zero_point_energy_meV_per_atom": 32.1, "vibrational_free_energy_meV_per_atom": {"50 K": 32, "100 K": 28, "200 K": 9, "298 K": -21, "600 K": -155, "1000 K": -391}, "vibrational_entropy_J_per_K_mol_atoms": {"50 K": 3.6, "100 K": 11.4, "200 K": 24.4, "298 K": 33.4, "600 K": 50.3, "1000 K": 62.9}, "isochoric_heat_capacity_J_per_K_mol_atoms": {"50 K": 7.2, "100 K": 15.4, "200 K": 21.6, "298 K": 23.3, "600 K": 24.5, "1000 K": 24.8}, "isochoric_specific_heat_at_298_K_J_per_g_K": 0.386, "mean_on_site_force_constant_N_per_m": {"Sr": 68, "Ca": 90, "Cd": 94, "P": 105}, "rms_displacement_along_one_axis_at_298_K_Å": {"Sr": 0.108, "Ca": 0.096, "Cd": 0.098, "P": 0.094}, "rms_displacement_along_one_axis_at_0_K_Å": {"Sr": 0.046, "Ca": 0.051, "Cd": 0.041, "P": 0.052}, "rms_displacement_by_axis_at_298_K_Å": {"Sr": {"a": 0.094, "b": 0.093, "c": 0.132}, "Ca": {"a": 0.093, "b": 0.106, "c": 0.087}, "Cd": {"a": 0.088, "b": 0.098, "c": 0.109}, "P": {"a": 0.083, "b": 0.089, "c": 0.107}}}, "structure": {"cell": {"a": 4.261, "b": 16.731, "c": 6.913}, "sites": [["Sr", "4a", 0, 0.199, 0], ["Ca", "4a", 0, 0.0296, 0.3184], ["Cd", "4a", 0, 0.4023, 0.1529], ["P", "4a", 0, 0.1727, 0.5435], ["P", "4a", 0, 0.4416, 0.5287]], "relaxed_in": "r²SCAN+rVV10", "starting_structure": "a calculated one, made by putting other elements into a structure from the Materials Project or the Crystallography Open Database and relaxing it with the learned potential PET-OMat"}, "ground_state": {"method": "r²SCAN+rVV10", "program": "dft", "energy_above_hull_meV_per_atom": 0, "magnetic_order": "none"}, "notes_on_the_results": {"notes": ["The zone's boundary is listed only where a wave doubles the cell. The softest mode there has 48% of its kinetic energy on Sr, 33% on Cd and 13% on P. Sr moves furthest.", "The spectrum has no gap wider than 6 cm⁻¹."]}, "run_times": {"this_property": ["r²SCAN+rVV10 single point, 81 runs: from 7 s (10 atoms, 128 k-points) to 54 s (20 atoms, 64 k-points) on 16 vCPUs, summing to 33 min.", "r²SCAN DFPT permittivity and Born charges with their ground state (10 atoms, 60 k-points, 200-point k-mesh for the density and further k-points of its own for the field's response): 2.2 min on 16 vCPUs (Intel Xeon).", "phonopy, phonon spectrum and thermal properties from given force constants (10 atoms): 3 s on 4 vCPUs (AMD EPYC).", "phonopy, phonon density of states from given force constants (10 atoms): 2 s on 4 vCPUs (AMD EPYC).", "phonopy, phonon dispersion from given force constants (10 atoms): 1 s on 4 vCPUs (AMD EPYC).", "Together these used 9.4 vCPU-hours."]}}